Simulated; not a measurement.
{"formula": "Y4Hf3O12", "space_group": "P-1", "property": "point defect", "of": {"defect": "interstitial O"}, "method": {"name": "HSE06 supercell at one k-point, with the atoms held where r²SCAN left them after a search in PBEsol, and corrected for its size", "program": "VASP 6.6.1, with our DFT code for the band gap and the permittivities, and pydefect 0.10.1 for the correction"}, "notes": ["Charges from +2 to −2 were calculated, in a supercell of 114 atoms whose images lie 9.7 Å apart. There, at one mean-value k-point, away from Γ, VASP relaxed 18 defect structures with PBEsol, and then, with r²SCAN, the best at each charge that the defect held. A relaxation stops, often at its first step in the second functional, once it is predicted to gain under 4 meV more in the first or 8 meV in the second, and that gain is counted. One that runs out of steps may have up to 50 meV left. The size correction (after Kumagai and Oba) uses a static permittivity of 17 to 21 by axis.", "Each charge's spin was chosen at a k-point that splits degenerate levels, and in PBEsol unless another came close there, so a higher one may be the true one. Only its likeliest places were calculated, so a lower one may have been missed. Only the nearest neighbours are listed, so longer bonds may be left out.", "The remaining notes are on the crystal's structure and ground state.", "The gap in r²SCAN is typically 20 to 30% too narrow, by our tests."], "caution": "Some of these results are doubtful; see the notes after them.", "values": {"host_band_gap_eV": 6.12, "stable_charges": [2, 1, 0, -2], "transition_levels": [{"charges": "+2/+1", "above_valence_band_eV": 0.69, "below_conduction_band_eV": 5.43}, {"charges": "+1/0", "above_valence_band_eV": 0.76, "below_conduction_band_eV": 5.36}, {"charges": "0/-2", "above_valence_band_eV": 1.79, "below_conduction_band_eV": 4.33}]}, "structure": {"cell": {"a": 6.336, "b": 6.432, "c": 12.714, "alpha": 99.26, "beta": 99.21, "gamma": 99.31}, "sites": [["Y", "2i", 0.1139, 0.1332, 0.4016], ["Y", "2i", 0.1909, 0.3888, 0.6822], ["Y", "2i", 0.2045, 0.3902, 0.1815], ["Y", "2i", 0.358, 0.6951, 0.9483], ["Hf", "2i", 0.1073, 0.1426, 0.9055], ["Hf", "2i", 0.3525, 0.6708, 0.4476], ["Hf", "2i", 0.4911, 0.9929, 0.7467], ["O", "2i", 0.0647, 0.8337, 0.9622], ["O", "2i", 0.0698, 0.4129, 0.8426], ["O", "2i", 0.0916, 0.8182, 0.4615], ["O", "2i", 0.0952, 0.4338, 0.343], ["O", "2i", 0.1796, 0.0545, 0.7165], ["O", "2i", 0.1851, 0.0328, 0.2039], ["O", "2i", 0.3132, 0.402, 0.028], ["O", "2i", 0.3287, 0.423, 0.534], ["O", "2i", 0.4223, 0.076, 0.9046], ["O", "2i", 0.4263, 0.7005, 0.2944], ["O", "2i", 0.4273, 0.6835, 0.7783], ["O", "2i", 0.476, 0.1161, 0.4106]], "relaxed_in": "r²SCAN", "starting_structure": "a guess, made by putting other elements into another crystal's structure, and relaxing or resizing it with learned potentials"}, "ground_state": {"method": "r²SCAN", "program": "our DFT code", "energy_above_hull_meV_per_atom": 10, "magnetic_order": "none"}, "notes_on_the_results": {"notes": ["VASP then ran HSE06 on five of the defect's structures and on the perfect cell, with the atoms held. Those are the states that were stable in r²SCAN or might become so, and the hybrid hasn't tested any other charge. The valence-band top is the perfect cell's highest level, moved by r²SCAN's step from its k-point to the true top, and the gap of 6.1 eV is HSE06's by our DFT code. These values leave out spin–orbit coupling, which hardly changes the ground state's gap.", "As the Fermi level rises through the gap, the defect's charge goes from +2 to +1, then 0, then −2. (+2/+1) lies 0.69 eV above the valence-band top and 5.43 eV below the conduction-band bottom. (+1/0) lies 0.76 eV above the valence-band top and 5.36 eV below the conduction-band bottom. (0/−2) lies 1.79 eV above the valence-band top and 4.33 eV below the conduction-band bottom. It takes more than one electron at once (negative U), and there the charge −1 lies 0.51 eV higher.", "Counting from the valence-band top, the study from r²SCAN's energies, in the same gap, has (+2/+1) at 0.41 eV; (+1/0) at 0.99 eV; (0/−2) at 1.69 eV.", "At a charge of −2, it has 2 Hf at 2.13 Å, 2 Y at 2.23 to 2.29 Å and 4 O at 2.47 to 2.59 Å. At a charge of 0, it has 1 O at 1.48 Å. At a charge of +1, with one unpaired electron and 72% of the atoms' spin on two O, it has 1 O at 1.41 Å. At a charge of +2, it has 2 O at 1.45 to 1.52 Å.", "At a charge of +1, HSE06 leaves a force of 2.7 eV/Å, net of any in the perfect cell, on an atom, so that state might gain up to some tenths of an eV by relaxing.", "The charge +1 is stable by only 0.04 eV, which is within this method's error, so it may not be stable at all. In the study in r²SCAN, the last hole at a charge of +2 is bound hardly more deeply, if at all, than one that traps itself in the perfect crystal, which gains 0.72 eV with its self-interaction avoided. So it may belong or pass to the host, and that charge may not be stable. HSE06 often makes so wide a gap too narrow, by a few tenths of an eV or, in the widest, by over 2 eV, so levels may lie further from one edge or both than is given, and one just inside the true gap may be missed.", "The remaining notes are on the crystal's structure and ground state.", "The crystal lies 10 meV per atom above another structure of this formula, one from our own calculations in space group P-1 too but with its atoms arranged differently."], "on_the_method": {"known_error": "This sort of defect wasn't checked systematically, but donors' levels deeper than 0.1 eV were 0.3 eV from measured ones on average, and anion vacancies' 0.5 eV."}}, "run_times": {"this_property": ["Our DFT code, r²SCAN single point (38 atoms, 24 k-points): 10 s on 16 vCPUs (AMD EPYC).", "Our DFT code, HSE06 single point with band energies (38 atoms, 12 k-points, bands at 6 k-points): 7.8 min on 16 vCPUs (AMD EPYC).", "Our DFT code, r²SCAN single point with band energies (38 atoms, 50 k-points, bands at 4 k-points): 20 s on 16 vCPUs (Intel Xeon).", "Our DFT code, r²SCAN DFPT Γ-point phonons, permittivity and Born charges with their ground state (38 atoms, 24 k-points, further k-points of its own for the field's response): 3.6 min on 16 vCPUs (AMD EPYC).", "pydefect, finite-size charge corrections, 19 runs: 2 to 4 s each on 4 vCPUs (AMD EPYC), summing to 50 s.", "Its runs, timed or not, include those on the perfect crystal, and the semilocal search for the defect's structures."]}}